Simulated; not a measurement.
{"formula": "Sr2GaCmO5", "space_group": "Fmmm", "property": "band gap", "method": {"name": "HSE06, without phonons or spin–orbit coupling, but for the values that name the coupling", "program": "dft", "known_error": "We have no test on such magnets, and in our tests on four magnetic dioxides of actinides HSE06 missed the measured gap by 0.3 eV on average."}, "notes": ["That is with the moments along c, and is only an estimate, since a magnet's band edges may be other states in the two methods.", "Coordinates of k are in the reciprocal axes of the conventional cell.", "The remaining notes are on the crystal's structure and ground state.", "Nearly all the compounds of Cm from which the hull is built are copies of like elements' compounds, so a missing competing phase is likelier than usual.", "r²SCAN can choose the wrong magnetic order, or give one to a crystal that really has none."], "values": {"band_gap_eV": 4.6, "gap_type": "indirect", "valence_top_at": "zone-boundary point k = (0, 1, 0)", "conduction_bottom_at": "Γ", "least_direct_gap_eV": 4.65, "least_direct_gap_at": "Γ", "band_gap_with_spin_orbit_eV": 4.3}, "structure": {"cell": {"a": 9.523, "b": 9.516, "c": 11.261}, "sites": [["Sr", "8f", 0.25, 0.25, 0.25], ["Sr", "8h", 0, 0.173, 0], ["Ga", "8i", 0, 0, 0.2477], ["Cm", "8g", 0.3218, 0, 0], ["O", "8e", 0.25, 0.25, 0], ["O", "16m", 0, 0.1416, 0.3571], ["O", "16n", 0.1506, 0, 0.1445]], "relaxed_in": "r²SCAN", "starting_structure": "a guess, made by putting other elements into another crystal's structure, with its cell estimated from like compounds, by learned potentials and a fit to DFT's volumes"}, "ground_state": {"method": "r²SCAN", "program": "dft", "energy_above_hull_meV_per_atom": 11, "band_gap_eV": 3.56, "band_gap_with_spin_orbit_eV": 3.26, "magnetic_order": "antiferromagnetic"}, "notes_on_the_results": {"notes": ["The gap with spin–orbit coupling is HSE06's, less the 0.30 eV that the coupling takes from the gap in r²SCAN on this structure."]}, "run_times": {"this_property": ["HSE06 single point with band energies (18 atoms, 3×3×3 k-mesh, bands at 4 k-points, spin-polarised): 2.3 min on 16 vCPUs (Intel Xeon)."]}}